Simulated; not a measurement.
{"formula": "Na3Mn2USe6", "space_group": "C2/m", "property": "orbital make-up of the electronic states", "method": {"name": "r²SCAN, with Löwdin's projections of the states", "program": "our DFT code", "known_error": "In our tests on 61 crystals, our DFT code and VASP agreed within 0.05 eV on a centre and 1 point on a share nine times in ten, but another choice of orbitals often changes a share by 10 to 60% of itself, and typically moves a centre by 0.1 eV, or by 0.3 for an early metal's d and 0.7 for a metal's p."}, "notes": ["Our DFT code projects the states on free atoms' orbitals, made orthogonal by Löwdin's method, and our own script averages over energy, so counts and shares are approximate.", "A shell's centre is the mean energy of the middle 80% of its filled states, over all its element's atoms, and its marks are the means around their 10% and 90% points. Its count includes its share of the bonds, so a formally empty shell has one too.", "Energies are from the valence-band top, and states are counted down to −12 eV, or −17 for U 6d and Se 4p. A shell may have gaps between its marks, so its centre is a mean and needn't be a level. Weight in a distant band can pull a mark far out, and the centre too.", "In reality the 5f states of U are much changed by spin–orbit coupling and by correlation, which are left out, so their figures are only a rough guide.", "The shares of the highest filled and the lowest empty state are means over any states that are degenerate with them. Those within 0.3 eV can differ, since a flatter band nearby can outweigh that state.", "The rest of the states lies in shells that aren't named, such as most elements' outer s, or in no orbital, as between the atoms. Most metals' empty p shells aren't projected on, so their neighbours' counts and shares take in part of that weight.", "The d shell of U is wide enough to take in part of the neighbours' states, so its weight in the filled states can be too high.", "These states are calculated without spin–orbit coupling, which would split Se 4p.", "The remaining notes are on the crystal's structure and ground state.", "A partly filled 5f shell has several states in r²SCAN, and a calculation can end in one that is up to 0.1 eV per atom above the lowest, with another gap and another ranking of the magnetic orders.", "The ground state's moments on uranium are the spins alone, without the orbital moments that spin–orbit coupling brings. The real moments on uranium, and their order, may be quite different, or they may vanish.", "r²SCAN puts the filled 5f levels of uranium too high and the empty ones too low, so the real gap may be much wider than r²SCAN's.", "r²SCAN can choose the wrong magnetic order, or give one to a crystal that really has none."], "caution": "The crystal's structure or ground state is in some doubt; see the notes after the results.", "values": {"filled_shells": {"Mn 3d": {"electrons_per_atom": 5.3, "centre_eV": -3.16, "lower_mark_eV": -4.1, "upper_mark_eV": -1.4}, "U 6d": {"electrons_per_atom": 2.6, "centre_eV": null, "lower_mark_eV": null, "upper_mark_eV": -2.1}, "U 5f": {"electrons_per_atom": 2.8, "centre_eV": -1.34, "lower_mark_eV": -2.5, "upper_mark_eV": -0.8}, "Se 4p": {"electrons_per_atom": 4.8, "centre_eV": -2.62, "lower_mark_eV": -4.2, "upper_mark_eV": -1.1}}, "shares_within_0.3_eV_of_the_valence_band_top_percent": {"Se 4p": 71, "Mn 3d": 22, "U 5f": 3, "U 6d": 1, "the rest": 2}, "shares_within_0.3_eV_of_the_conduction_band_bottom_percent": {"U 5f": 70, "Se 4p": 23, "Mn 3d": 1, "the rest": 6}, "shares_of_the_highest_filled_state_percent": {"Se 4p": 76, "Mn 3d": 20, "U 5f": 3, "the rest": 1}, "shares_of_the_lowest_empty_state_percent": {"U 5f": 79, "Se 4p": 14, "the rest": 7}, "other_spins_edge_below_the_valence_band_top_eV": 1.04, "other_spins_edge_above_the_conduction_band_bottom_eV": 0.64, "top_and_bottom_have_opposite_spins": false}, "structure": {"cell": {"a": 6.849, "b": 11.861, "c": 7.284, "beta": 108.26}, "sites": [["Na", "2a", 0, 0, 0], ["Na", "4g", 0, 0.3341, 0], ["Mn", "4h", 0, 0.1668, 0.5], ["U", "2d", 0, 0.5, 0.5], ["Se", "4i", 0.2369, 0, 0.7213], ["Se", "8j", 0.2423, 0.3315, 0.7222]], "relaxed_in": "r²SCAN", "starting_structure": "a calculated one from the Alexandria database"}, "ground_state": {"method": "r²SCAN", "program": "our DFT code", "energy_above_hull_meV_per_atom": 0, "magnetic_order": "ferromagnetic", "kind_of_order_is_decided_in_this_method": false}, "notes_on_the_results": {"notes": ["Part of U 6d lies far down, among the s bands, which pull its lower mark down to −12.8 eV, and can pull its centre too, which comes out at −4.78 eV, so neither is given as a value.", "The remaining notes are on the crystal's structure and ground state.", "The magnetic order is undecided, since the lowest states are too close to rank with confidence.", "The gap depends on the order: in r²SCAN and on the same k-points, another state, with opposed spins and no net moment, has a gap that is 0.18 eV wider."]}, "run_times": {"this_property": ["Our DFT code, r²SCAN single point with density of states (12 atoms, 5×5×5 k-mesh, 800-point k-mesh for the density of states, spin-polarised): 1.9 min on 16 vCPUs (Intel Xeon)."]}}